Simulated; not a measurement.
{"formula": "Rb2KOBr", "space_group": "P4/mmm", "property": "electric field gradients and quadrupole couplings", "method": {"name": "r²SCAN+rVV10", "program": "dft", "known_error": "In our tests on 74 crystals, 83 quadrupole couplings of various elements lay typically 10% from the measured ones, and within 25% four times in five, though small ones can be far off."}, "notes": ["The gradients are for atoms at rest. Vzz is the tensor's principal value of largest size. A coupling is the size of eQVzz/h, for the isotope's tabulated quadrupole moment Q (Stone, IAEA, INDC(NDS)-0833, 2021)."], "caution": "The crystal's structure or ground state is in some doubt; see the notes after the results.", "values": {"sites": {"Rb": {"Vzz_1e21_V_per_m2": -19.6, "asymmetry": 0.05, "isotope": "87Rb", "quadrupole_coupling_size_MHz": 63.2, "highest_NQR_line_MHz": 31.6}, "K": {"Vzz_1e21_V_per_m2": -10.6, "asymmetry": 0.0, "isotope": "39K", "quadrupole_coupling_size_MHz": 15.5, "highest_NQR_line_MHz": 7.73}, "O": {"Vzz_1e21_V_per_m2": 0.47, "asymmetry": 0.0, "isotope": "17O", "quadrupole_coupling_size_MHz": 0.288, "highest_NQR_line_MHz": 0.086}, "Br": {"Vzz_1e21_V_per_m2": -1.47, "asymmetry": 0.0, "Vzz_axis": "along c", "isotope": "79Br", "quadrupole_coupling_size_MHz": 11.0, "highest_NQR_line_MHz": 5.48}}}, "structure": {"cell": {"a": 5.447, "c": 5.132}, "sites": [["Rb", "2e", 0, 0.5, 0.5], ["K", "1a", 0, 0, 0], ["O", "1b", 0, 0, 0.5], ["Br", "1c", 0.5, 0.5, 0]], "relaxed_in": "r²SCAN+rVV10", "starting_structure": "a calculated one, made by putting other elements into a structure from the Materials Project or the Crystallography Open Database and relaxing it with the learned potential PET-OMat"}, "ground_state": {"method": "r²SCAN+rVV10", "program": "dft", "energy_above_hull_meV_per_atom": 30, "magnetic_order": "none"}, "notes_on_the_results": {"notes": ["By Löwdin's projections, Br's p orbital along the axis of Vzz holds 1.92 electrons, and the two across it 1.91 each on average. These counts move charge from anions to cations, so they compare only between sites with like neighbours, and to about 0.03 electron. In our tests an imbalance of under 0.2 electron followed the gradient poorly.", "The remaining notes are on the crystal's structure and ground state.", "The crystal's relaxation began in space group Amm2 with 5 atoms in the primitive cell, and ended within 0.03 Å of the higher symmetry of space group P4/mmm.", "At its size, the gap in r²SCAN+rVV10 is typically 20 to 40% too narrow, by our tests, and can be under half the real one."]}, "run_times": {"this_property": ["r²SCAN+rVV10 single point with electric field gradients (5 atoms, 250 k-points): 13 s on 4 vCPUs (Intel Xeon).", "r²SCAN+rVV10 single point (5 atoms, 250 k-points): 20 s on 4 vCPUs (Intel Xeon).", "Together these used 2.2 vCPU-minutes."]}}